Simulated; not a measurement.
{"series": "Quadrupole couplings: single H atoms in oxygen vacancies in amorphous In–Zn oxide (In:Zn = 1:2)", "what_changes": "the site", "about": "These values are gathered from the members' own records, and the series may have further members that aren't given here. A pair of members is compared in the methods that have both. The methods disagree on it if two put it in opposite orders, each by more than any stated margin, and it's otherwise too close to tell if one is within that margin. Signs are counted likewise. A percentage is null where the mean size is within the margin. Agreement between methods doesn't show that they're right.", "quantities": [{"quantity": "the size of ²H's C_Q at an H on metal at charge +1, in MHz", "methods_and_checks": ["Plane-wave PAW DFT in VASP 6.6.1, with the potentials In_d, Ga_d_GW, Zn, O and H, at 450 eV, in a periodic amorphous cell of about 72 metal atoms, made self-consistent at the one k-point (¼, ¼, ¼). Each run begins with a rough one in PBEsol, which in a charged cell gives a BRMIX warning, as it starts from neutral atoms. Every run is a single point at a structure that r²SCAN relaxed in our DFT code, in a cell that a learned potential had quenched. A defect's structure is a minimum from a search about one site. It needn't be the lowest there, nor its charge the stable one. The cell has one defect for about 100 O, and a uniform background cancels any charge. Its O are matched to the perfect film's by the least movement, which also names any vacant site, and a distance from the defect is from the nearest of that site and its H. r²SCAN and LAK are meta-GGAs, and HSE06 is a screened hybrid. A quadrupole coupling, as NMR sees it, is C_Q = eQV_zz/h, where V_zz is the largest principal value in size of the electric field gradient at the nucleus, with the atoms at rest and no spin. η is that tensor's asymmetry, from 0 to 1, and near 1 the sign of C_Q means little. Q is 2.85783 for ²H, −25.58 for ¹⁷O, 772 for ¹¹⁵In, 107 for ⁷¹Ga and 122 for ⁶⁷Zn, in mb (Pyykkö, Mol. Phys. 116, 1328, 2018), the last good to 8%. The cores are frozen, so their polarisation is left out. The atoms described are any H, any hydroxyl's O, the nearest metal to any H on metal and, where electrons are trapped, the nearby metal or pair of metals whose spheres gain most s electrons in r²SCAN. Beside an H, those must also match the metals that hold the electrons in our DFT code. If that leaves no O or no metal, the most changed one is added, which is that within 4 Å whose 1s level the defect moves most, up or down. In, Ga and Zn count as bonded to O within 2.65, 2.35 and 2.5 Å, and to H within 2.45, 2.2 and 2.25, and H to O within 1.3. Against PySCF's r²SCAN with all electrons in 11 small molecules, the gradients at In, Ga and Zn were on average 10 to 12% too small with the usual potentials, and 2 to 4% with semicore ones, which free the next s and p shells. With either they were about 4% too small at O, and 3% too large at H. In four cells of amorphous InGaZnO₄, semicore potentials raised In's by 10%, Ga's by 9% and Zn's by 4%. No value here is corrected for that. In five defects' cells with the usual potentials, a cutoff of 600 eV or four k-points moved an element's in r²SCAN by under 1% on average. No larger cell was tried, and no second code has repeated a film. Against seven measured couplings of Zn, Ga and O in crystalline oxides and hydroxides, r²SCAN's median miss was 20%, which misses our bar of 15%, LAK's 20% and HSE06's 18%. r²SCAN's were 20 to 26% too small at three Ga, 43% at the one Zn, and up to 17% too large at three O. With semicore potentials, which we tried afterwards, its median miss was 18%. We found none at In or H, or in a film."], "members": [{"r²SCAN": 0.028, "LAK": 0.029, "HSE06": 0.03}, {"r²SCAN": 0.033, "LAK": 0.035, "HSE06": 0.034}, {"r²SCAN": 0.05, "LAK": 0.052, "HSE06": 0.051}, {"r²SCAN": 0.054}, {"note": "Its form leaves a lasting rearrangement of the film.", "r²SCAN": 0.047, "LAK": 0.049, "HSE06": 0.048}, {"r²SCAN": 0.042, "LAK": 0.043, "HSE06": 0.045}, {"note": "Its form leaves a lasting rearrangement of the film.", "r²SCAN": 0.044, "LAK": 0.045, "HSE06": 0.046}, {"r²SCAN": 0.053, "LAK": 0.054, "HSE06": 0.055}, {"r²SCAN": 0.064, "LAK": 0.066, "HSE06": 0.066}, {"LAK": 0.064, "HSE06": 0.065}, {"note": "Its form leaves a lasting rearrangement of the film.", "r²SCAN": 0.043, "LAK": 0.044, "HSE06": 0.045}, {"r²SCAN": 0.052, "LAK": 0.053, "HSE06": 0.053}, {"note": "Its form leaves a lasting rearrangement of the film.", "r²SCAN": 0.047, "LAK": 0.048, "HSE06": 0.049}, {"r²SCAN": 0.03, "LAK": 0.031, "HSE06": 0.033}, {"r²SCAN": 0.05, "LAK": 0.051, "HSE06": 0.052}, {"r²SCAN": 0.041, "LAK": 0.042, "HSE06": 0.042}, {"r²SCAN": 0.04, "LAK": 0.041, "HSE06": 0.041}, {"r²SCAN": 0.046, "LAK": 0.048, "HSE06": 0.047}, {"r²SCAN": 0.055}]}, {"quantity": "the size of ²H's C_Q at an H on metal at charge −1 (with two electrons trapped on metals), in MHz", "methods_and_checks": ["Plane-wave PAW DFT in VASP 6.6.1, with the potentials In_d, Ga_d_GW, Zn, O and H, at 450 eV, in a periodic amorphous cell of about 72 metal atoms, made self-consistent at the one k-point (¼, ¼, ¼). Each run begins with a rough one in PBEsol, which in a charged cell gives a BRMIX warning, as it starts from neutral atoms. Every run is a single point at a structure that r²SCAN relaxed in our DFT code, in a cell that a learned potential had quenched. A defect's structure is a minimum from a search about one site. It needn't be the lowest there, nor its charge the stable one. The cell has one defect for about 100 O, and a uniform background cancels any charge. Its O are matched to the perfect film's by the least movement, which also names any vacant site, and a distance from the defect is from the nearest of that site and its H. r²SCAN and LAK are meta-GGAs, and HSE06 is a screened hybrid. A quadrupole coupling, as NMR sees it, is C_Q = eQV_zz/h, where V_zz is the largest principal value in size of the electric field gradient at the nucleus, with the atoms at rest and no spin. η is that tensor's asymmetry, from 0 to 1, and near 1 the sign of C_Q means little. Q is 2.85783 for ²H, −25.58 for ¹⁷O, 772 for ¹¹⁵In, 107 for ⁷¹Ga and 122 for ⁶⁷Zn, in mb (Pyykkö, Mol. Phys. 116, 1328, 2018), the last good to 8%. The cores are frozen, so their polarisation is left out. The atoms described are any H, any hydroxyl's O, the nearest metal to any H on metal and, where electrons are trapped, the nearby metal or pair of metals whose spheres gain most s electrons in r²SCAN. Beside an H, those must also match the metals that hold the electrons in our DFT code. If that leaves no O or no metal, the most changed one is added, which is that within 4 Å whose 1s level the defect moves most, up or down. In, Ga and Zn count as bonded to O within 2.65, 2.35 and 2.5 Å, and to H within 2.45, 2.2 and 2.25, and H to O within 1.3. Against PySCF's r²SCAN with all electrons in 11 small molecules, the gradients at In, Ga and Zn were on average 10 to 12% too small with the usual potentials, and 2 to 4% with semicore ones, which free the next s and p shells. With either they were about 4% too small at O, and 3% too large at H. In four cells of amorphous InGaZnO₄, semicore potentials raised In's by 10%, Ga's by 9% and Zn's by 4%. No value here is corrected for that. In five defects' cells with the usual potentials, a cutoff of 600 eV or four k-points moved an element's in r²SCAN by under 1% on average. No larger cell was tried, and no second code has repeated a film. Against seven measured couplings of Zn, Ga and O in crystalline oxides and hydroxides, r²SCAN's median miss was 20%, which misses our bar of 15%, LAK's 20% and HSE06's 18%. r²SCAN's were 20 to 26% too small at three Ga, 43% at the one Zn, and up to 17% too large at three O. With semicore potentials, which we tried afterwards, its median miss was 18%. We found none at In or H, or in a film."], "members": [{"note": "Its form is shallow in r²SCAN, and may ionise in a larger cell. Its form is of a sort that in HSE06 is almost never as stable as charge +1, except in Ga-rich films with no In.", "r²SCAN": 0.064, "LAK": 0.066, "HSE06": 0.066}, {"note": "Its form is shallow in r²SCAN, and may ionise in a larger cell. Its form lies over another that a wider search found at its site. Its form is of a sort that in HSE06 is almost never as stable as charge +1, except in Ga-rich films with no In.", "r²SCAN": 0.039, "LAK": 0.041, "HSE06": 0.041}, {"note": "Its form is shallow in r²SCAN, and may ionise in a larger cell. Its form lies over another that a wider search found at its site. Its form is of a sort that in HSE06 is almost never as stable as charge +1, except in Ga-rich films with no In.", "r²SCAN": 0.06}, {"note": "Its form is shallow in r²SCAN, and may ionise in a larger cell. Its form is of a sort that in HSE06 is almost never as stable as charge +1, except in Ga-rich films with no In.", "r²SCAN": 0.06}, {"note": "Its form is shallow in r²SCAN, and may ionise in a larger cell. Its form is of a sort that in HSE06 is almost never as stable as charge +1, except in Ga-rich films with no In."}, {"note": "Its form is shallow in r²SCAN, and may ionise in a larger cell. Its form is of a sort that in HSE06 is almost never as stable as charge +1, except in Ga-rich films with no In.", "r²SCAN": 0.037, "LAK": 0.038, "HSE06": 0.039}, {"note": "Its form is shallow in r²SCAN, and may ionise in a larger cell. Its form is of a sort that in HSE06 is almost never as stable as charge +1, except in Ga-rich films with no In.", "r²SCAN": 0.066, "LAK": 0.068, "HSE06": 0.069}, {"note": "Its form is shallow in r²SCAN, and may ionise in a larger cell. Its form leaves a lasting rearrangement of the film. Its form lies over another that a wider search found at its site. Its form is of a sort that in HSE06 is almost never as stable as charge +1, except in Ga-rich films with no In.", "r²SCAN": 0.084, "LAK": 0.086, "HSE06": 0.087}, {"note": "Its form is shallow in r²SCAN, and may ionise in a larger cell. Its form is of a sort that in HSE06 is almost never as stable as charge +1, except in Ga-rich films with no In.", "r²SCAN": 0.043, "LAK": 0.044, "HSE06": 0.045}, {"note": "Its form is shallow in r²SCAN, and may ionise in a larger cell. Its form is of a sort that in HSE06 is almost never as stable as charge +1, except in Ga-rich films with no In."}, {"note": "Its form is shallow in r²SCAN, and may ionise in a larger cell. Its form is of a sort that in HSE06 is almost never as stable as charge +1, except in Ga-rich films with no In.", "r²SCAN": 0.06}, {"note": "Its form is of a sort that in HSE06 is almost never as stable as charge +1, except in Ga-rich films with no In.", "r²SCAN": 0.04, "LAK": 0.041, "HSE06": 0.041}, {"note": "Its form is of a sort that in HSE06 is almost never as stable as charge +1, except in Ga-rich films with no In.", "LAK": 0.06}, {"note": "Its form is shallow in r²SCAN, and may ionise in a larger cell. Its form leaves a lasting rearrangement of the film. Its form is of a sort that in HSE06 is almost never as stable as charge +1, except in Ga-rich films with no In.", "r²SCAN": 0.043, "LAK": 0.045, "HSE06": 0.044}, {"note": "Its form is shallow in r²SCAN, and may ionise in a larger cell. Its form lies over another that a wider search found at its site. Its form is of a sort that in HSE06 is almost never as stable as charge +1, except in Ga-rich films with no In."}, {"note": "Its form is shallow in r²SCAN, and may ionise in a larger cell. Its form lies over another that a wider search found at its site. Its form is of a sort that in HSE06 is almost never as stable as charge +1, except in Ga-rich films with no In.", "r²SCAN": 0.042, "LAK": 0.043, "HSE06": 0.043}, {"note": "Its form is shallow in r²SCAN, and may ionise in a larger cell. Its form lies over another that a wider search found at its site. Its form is of a sort that in HSE06 is almost never as stable as charge +1, except in Ga-rich films with no In.", "r²SCAN": 0.048, "LAK": 0.05, "HSE06": 0.05}, {"note": "Its form is shallow in r²SCAN, and may ionise in a larger cell. Its form leaves a lasting rearrangement of the film. Its form is of a sort that in HSE06 is almost never as stable as charge +1, except in Ga-rich films with no In.", "r²SCAN": 0.046, "LAK": 0.047, "HSE06": 0.048}, {"note": "Its form is shallow in r²SCAN, and may ionise in a larger cell. Its form leaves a lasting rearrangement of the film. Its form lies over another that a wider search found at its site. Its form is of a sort that in HSE06 is almost never as stable as charge +1, except in Ga-rich films with no In.", "LAK": 0.06}, {"note": "Its form is shallow in r²SCAN, and may ionise in a larger cell. Its form lies over another that a wider search found at its site. Its form is of a sort that in HSE06 is almost never as stable as charge +1, except in Ga-rich films with no In.", "r²SCAN": 0.029, "LAK": 0.031, "HSE06": 0.031}, {"note": "Its form is shallow in r²SCAN, and may ionise in a larger cell. Its form is of a sort that in HSE06 is almost never as stable as charge +1, except in Ga-rich films with no In.", "r²SCAN": 0.034, "LAK": 0.035, "HSE06": 0.036}, {"note": "Its form is shallow in r²SCAN, and may ionise in a larger cell. Its form lies over another that a wider search found at its site. Its form is of a sort that in HSE06 is almost never as stable as charge +1, except in Ga-rich films with no In.", "r²SCAN": 0.041, "LAK": 0.043, "HSE06": 0.043}, {"note": "Its form is shallow in r²SCAN, and may ionise in a larger cell. Its form is of a sort that in HSE06 is almost never as stable as charge +1, except in Ga-rich films with no In."}, {"note": "Its form is shallow in r²SCAN, and may ionise in a larger cell. Its form is of a sort that in HSE06 is almost never as stable as charge +1, except in Ga-rich films with no In.", "LAK": 0.064, "HSE06": 0.064}]}, {"quantity": "the size of ¹¹⁵In's C_Q at a metal with a share of the trapped electrons at charge −1 (with two electrons trapped on metals), in MHz", "methods_and_checks": ["Plane-wave PAW DFT in VASP 6.6.1, with the potentials In_d, Ga_d_GW, Zn, O and H, at 450 eV, in a periodic amorphous cell of about 72 metal atoms, made self-consistent at the one k-point (¼, ¼, ¼). Each run begins with a rough one in PBEsol, which in a charged cell gives a BRMIX warning, as it starts from neutral atoms. Every run is a single point at a structure that r²SCAN relaxed in our DFT code, in a cell that a learned potential had quenched. A defect's structure is a minimum from a search about one site. It needn't be the lowest there, nor its charge the stable one. The cell has one defect for about 100 O, and a uniform background cancels any charge. Its O are matched to the perfect film's by the least movement, which also names any vacant site, and a distance from the defect is from the nearest of that site and its H. r²SCAN and LAK are meta-GGAs, and HSE06 is a screened hybrid. A quadrupole coupling, as NMR sees it, is C_Q = eQV_zz/h, where V_zz is the largest principal value in size of the electric field gradient at the nucleus, with the atoms at rest and no spin. η is that tensor's asymmetry, from 0 to 1, and near 1 the sign of C_Q means little. Q is 2.85783 for ²H, −25.58 for ¹⁷O, 772 for ¹¹⁵In, 107 for ⁷¹Ga and 122 for ⁶⁷Zn, in mb (Pyykkö, Mol. Phys. 116, 1328, 2018), the last good to 8%. The cores are frozen, so their polarisation is left out. The atoms described are any H, any hydroxyl's O, the nearest metal to any H on metal and, where electrons are trapped, the nearby metal or pair of metals whose spheres gain most s electrons in r²SCAN. Beside an H, those must also match the metals that hold the electrons in our DFT code. If that leaves no O or no metal, the most changed one is added, which is that within 4 Å whose 1s level the defect moves most, up or down. In, Ga and Zn count as bonded to O within 2.65, 2.35 and 2.5 Å, and to H within 2.45, 2.2 and 2.25, and H to O within 1.3. Against PySCF's r²SCAN with all electrons in 11 small molecules, the gradients at In, Ga and Zn were on average 10 to 12% too small with the usual potentials, and 2 to 4% with semicore ones, which free the next s and p shells. With either they were about 4% too small at O, and 3% too large at H. In four cells of amorphous InGaZnO₄, semicore potentials raised In's by 10%, Ga's by 9% and Zn's by 4%. No value here is corrected for that. In five defects' cells with the usual potentials, a cutoff of 600 eV or four k-points moved an element's in r²SCAN by under 1% on average. No larger cell was tried, and no second code has repeated a film. Against seven measured couplings of Zn, Ga and O in crystalline oxides and hydroxides, r²SCAN's median miss was 20%, which misses our bar of 15%, LAK's 20% and HSE06's 18%. r²SCAN's were 20 to 26% too small at three Ga, 43% at the one Zn, and up to 17% too large at three O. With semicore potentials, which we tried afterwards, its median miss was 18%. We found none at In or H, or in a film."], "members": [{"member": "cell 1, site 143, In 21 (5 O)", "note": "Its form is shallow in r²SCAN, and may ionise in a larger cell. Its form is of a sort that in HSE06 is almost never as stable as charge +1, except in Ga-rich films with no In.", "r²SCAN": 259.0, "LAK": 268.0, "HSE06": 280.0}, {"member": "cell 1, site 143, In 5 (4 O)", "note": "Its form is shallow in r²SCAN, and may ionise in a larger cell. Its form is of a sort that in HSE06 is almost never as stable as charge +1, except in Ga-rich films with no In.", "r²SCAN": 173.0, "LAK": 186.0, "HSE06": 193.0}, {"member": "cell 1, site 154, In 14 (4 O and 1 H)", "note": "Its form is shallow in r²SCAN, and may ionise in a larger cell. Its form lies over another that a wider search found at its site. Its form is of a sort that in HSE06 is almost never as stable as charge +1, except in Ga-rich films with no In.", "r²SCAN": 219.0, "LAK": 213.0, "HSE06": 226.0}, {"member": "cell 1, site 154, In 22 (4 O)", "note": "Its form is shallow in r²SCAN, and may ionise in a larger cell. Its form lies over another that a wider search found at its site. Its form is of a sort that in HSE06 is almost never as stable as charge +1, except in Ga-rich films with no In.", "r²SCAN": 258.0, "LAK": 255.0, "HSE06": 269.0}, {"member": "cell 1, site 98, In 13 (5 O)", "note": "Its form is shallow in r²SCAN, and may ionise in a larger cell. Its form lies over another that a wider search found at its site. Its form is of a sort that in HSE06 is almost never as stable as charge +1, except in Ga-rich films with no In.", "r²SCAN": 264.0, "LAK": 255.0, "HSE06": 279.0}, {"member": "cell 1, site 98, In 9 (3 O and 1 H)", "note": "Its form is shallow in r²SCAN, and may ionise in a larger cell. Its form lies over another that a wider search found at its site. Its form is of a sort that in HSE06 is almost never as stable as charge +1, except in Ga-rich films with no In.", "r²SCAN": 276.0, "LAK": 285.0, "HSE06": 295.0}, {"member": "cell 2, site 115, In 17 (4 O)", "note": "Its form is shallow in r²SCAN, and may ionise in a larger cell. Its form is of a sort that in HSE06 is almost never as stable as charge +1, except in Ga-rich films with no In.", "r²SCAN": 172.0, "LAK": 156.0, "HSE06": 170.0}, {"member": "cell 2, site 115, In 5 (4 O)", "note": "Its form is shallow in r²SCAN, and may ionise in a larger cell. Its form is of a sort that in HSE06 is almost never as stable as charge +1, except in Ga-rich films with no In.", "r²SCAN": 204.0, "LAK": 198.0, "HSE06": 216.0}, {"member": "cell 2, site 94, In 23 (4 O)", "note": "Its form is shallow in r²SCAN, and may ionise in a larger cell. Its form is of a sort that in HSE06 is almost never as stable as charge +1, except in Ga-rich films with no In.", "r²SCAN": 276.0, "LAK": 294.0, "HSE06": 298.0}, {"member": "cell 2, site 96, In 18 (4 O and 1 H)", "note": "Its form is shallow in r²SCAN, and may ionise in a larger cell. Its form is of a sort that in HSE06 is almost never as stable as charge +1, except in Ga-rich films with no In.", "r²SCAN": 263.0, "LAK": 275.0, "HSE06": 278.0}, {"member": "cell 2, site 96, In 6 (4 O)", "note": "Its form is shallow in r²SCAN, and may ionise in a larger cell. Its form is of a sort that in HSE06 is almost never as stable as charge +1, except in Ga-rich films with no In.", "r²SCAN": 237.0, "LAK": 243.0}, {"member": "cell 3, site 136, In 20 (4 O)", "note": "Its form is shallow in r²SCAN, and may ionise in a larger cell. Its form is of a sort that in HSE06 is almost never as stable as charge +1, except in Ga-rich films with no In.", "r²SCAN": 288.0, "LAK": 294.0, "HSE06": 309.0}, {"member": "cell 3, site 80, In 11 (3 O)", "note": "Its form is shallow in r²SCAN, and may ionise in a larger cell. Its form leaves a lasting rearrangement of the film. Its form lies over another that a wider search found at its site. Its form is of a sort that in HSE06 is almost never as stable as charge +1, except in Ga-rich films with no In.", "r²SCAN": 232.0, "LAK": 247.0, "HSE06": 251.0}, {"member": "cell 3, site 97, In 21 (4 O)", "note": "Its form is shallow in r²SCAN, and may ionise in a larger cell. Its form is of a sort that in HSE06 is almost never as stable as charge +1, except in Ga-rich films with no In."}, {"member": "cell 4, site 146, In 13 (4 O)", "note": "Its form is of a sort that in HSE06 is almost never as stable as charge +1, except in Ga-rich films with no In.", "r²SCAN": 211.0, "LAK": 225.0, "HSE06": 224.0}, {"member": "cell 5, site 111, In 14 (4 O)", "note": "Its form is shallow in r²SCAN, and may ionise in a larger cell. Its form leaves a lasting rearrangement of the film. Its form is of a sort that in HSE06 is almost never as stable as charge +1, except in Ga-rich films with no In.", "r²SCAN": 245.0, "LAK": 259.0, "HSE06": 264.0}, {"member": "cell 5, site 74, In 5 (3 O)", "note": "Its form is shallow in r²SCAN, and may ionise in a larger cell. Its form lies over another that a wider search found at its site. Its form is of a sort that in HSE06 is almost never as stable as charge +1, except in Ga-rich films with no In.", "r²SCAN": 156.0, "LAK": 166.0, "HSE06": 173.0}, {"member": "cell 6, site 117, In 3 (3 O)", "note": "Its form is shallow in r²SCAN, and may ionise in a larger cell. Its form leaves a lasting rearrangement of the film. Its form is of a sort that in HSE06 is almost never as stable as charge +1, except in Ga-rich films with no In.", "r²SCAN": 318.0, "LAK": 323.0, "HSE06": 339.0}, {"member": "cell 6, site 130, In 8 (3 O)", "note": "Its form is shallow in r²SCAN, and may ionise in a larger cell. Its form leaves a lasting rearrangement of the film. Its form lies over another that a wider search found at its site. Its form is of a sort that in HSE06 is almost never as stable as charge +1, except in Ga-rich films with no In.", "r²SCAN": 351.0, "LAK": 361.0, "HSE06": 373.0}, {"member": "cell 6, site 146, In 19 (3 O)", "note": "Its form is shallow in r²SCAN, and may ionise in a larger cell. Its form lies over another that a wider search found at its site. Its form is of a sort that in HSE06 is almost never as stable as charge +1, except in Ga-rich films with no In.", "r²SCAN": 343.0, "LAK": 346.0, "HSE06": 363.0}, {"member": "cell 6, site 146, from a later search, In 19 (3 O)", "note": "Its form is shallow in r²SCAN, and may ionise in a larger cell. Its form is of a sort that in HSE06 is almost never as stable as charge +1, except in Ga-rich films with no In.", "r²SCAN": 418.0, "LAK": 418.0, "HSE06": 438.0}]}, {"quantity": "the size of ¹⁷O's C_Q at the most changed O within 4 Å at charge −1 (with two electrons trapped on metals), in MHz", "methods_and_checks": ["Plane-wave PAW DFT in VASP 6.6.1, with the potentials In_d, Ga_d_GW, Zn, O and H, at 450 eV, in a periodic amorphous cell of about 72 metal atoms, made self-consistent at the one k-point (¼, ¼, ¼). Each run begins with a rough one in PBEsol, which in a charged cell gives a BRMIX warning, as it starts from neutral atoms. Every run is a single point at a structure that r²SCAN relaxed in our DFT code, in a cell that a learned potential had quenched. A defect's structure is a minimum from a search about one site. It needn't be the lowest there, nor its charge the stable one. The cell has one defect for about 100 O, and a uniform background cancels any charge. Its O are matched to the perfect film's by the least movement, which also names any vacant site, and a distance from the defect is from the nearest of that site and its H. r²SCAN and LAK are meta-GGAs, and HSE06 is a screened hybrid. A quadrupole coupling, as NMR sees it, is C_Q = eQV_zz/h, where V_zz is the largest principal value in size of the electric field gradient at the nucleus, with the atoms at rest and no spin. η is that tensor's asymmetry, from 0 to 1, and near 1 the sign of C_Q means little. Q is 2.85783 for ²H, −25.58 for ¹⁷O, 772 for ¹¹⁵In, 107 for ⁷¹Ga and 122 for ⁶⁷Zn, in mb (Pyykkö, Mol. Phys. 116, 1328, 2018), the last good to 8%. The cores are frozen, so their polarisation is left out. The atoms described are any H, any hydroxyl's O, the nearest metal to any H on metal and, where electrons are trapped, the nearby metal or pair of metals whose spheres gain most s electrons in r²SCAN. Beside an H, those must also match the metals that hold the electrons in our DFT code. If that leaves no O or no metal, the most changed one is added, which is that within 4 Å whose 1s level the defect moves most, up or down. In, Ga and Zn count as bonded to O within 2.65, 2.35 and 2.5 Å, and to H within 2.45, 2.2 and 2.25, and H to O within 1.3. Against PySCF's r²SCAN with all electrons in 11 small molecules, the gradients at In, Ga and Zn were on average 10 to 12% too small with the usual potentials, and 2 to 4% with semicore ones, which free the next s and p shells. With either they were about 4% too small at O, and 3% too large at H. In four cells of amorphous InGaZnO₄, semicore potentials raised In's by 10%, Ga's by 9% and Zn's by 4%. No value here is corrected for that. In five defects' cells with the usual potentials, a cutoff of 600 eV or four k-points moved an element's in r²SCAN by under 1% on average. No larger cell was tried, and no second code has repeated a film. Against seven measured couplings of Zn, Ga and O in crystalline oxides and hydroxides, r²SCAN's median miss was 20%, which misses our bar of 15%, LAK's 20% and HSE06's 18%. r²SCAN's were 20 to 26% too small at three Ga, 43% at the one Zn, and up to 17% too large at three O. With semicore potentials, which we tried afterwards, its median miss was 18%. We found none at In or H, or in a film."], "members": [{"member": "cell 1, site 143, O 141 (In2Zn)", "note": "Its form is shallow in r²SCAN, and may ionise in a larger cell. Its form is of a sort that in HSE06 is almost never as stable as charge +1, except in Ga-rich films with no In.", "r²SCAN": 5.37, "LAK": 5.01, "HSE06": 5.62}, {"member": "cell 1, site 154, O 114 (InZn3)", "note": "Its form is shallow in r²SCAN, and may ionise in a larger cell. Its form lies over another that a wider search found at its site. Its form is of a sort that in HSE06 is almost never as stable as charge +1, except in Ga-rich films with no In.", "r²SCAN": 2.5, "LAK": 2.43, "HSE06": 2.55}, {"member": "cell 1, site 98, O 82 (InZn4)", "note": "Its form is shallow in r²SCAN, and may ionise in a larger cell. Its form lies over another that a wider search found at its site. Its form is of a sort that in HSE06 is almost never as stable as charge +1, except in Ga-rich films with no In.", "r²SCAN": 3.06, "LAK": 3.0, "HSE06": 3.24}, {"member": "cell 2, site 115, O 129 (In2Zn)", "note": "Its form is shallow in r²SCAN, and may ionise in a larger cell. Its form is of a sort that in HSE06 is almost never as stable as charge +1, except in Ga-rich films with no In.", "r²SCAN": 4.34, "LAK": 4.01, "HSE06": 4.44}, {"member": "cell 2, site 94, O 98 (Zn3)", "note": "Its form is shallow in r²SCAN, and may ionise in a larger cell. Its form is of a sort that in HSE06 is almost never as stable as charge +1, except in Ga-rich films with no In.", "r²SCAN": 4.93, "LAK": 4.64, "HSE06": 5.1}, {"member": "cell 2, site 96, O 134 (In2Zn2)", "note": "Its form is shallow in r²SCAN, and may ionise in a larger cell. Its form is of a sort that in HSE06 is almost never as stable as charge +1, except in Ga-rich films with no In.", "LAK": 1.38, "HSE06": 1.6}, {"note": "Its form is shallow in r²SCAN, and may ionise in a larger cell. Its form is of a sort that in HSE06 is almost never as stable as charge +1, except in Ga-rich films with no In.", "r²SCAN": 2.8, "LAK": 2.81, "HSE06": 3.11}, {"member": "cell 3, site 80, O 87 (Zn5)", "note": "Its form is shallow in r²SCAN, and may ionise in a larger cell. Its form leaves a lasting rearrangement of the film. Its form lies over another that a wider search found at its site. Its form is of a sort that in HSE06 is almost never as stable as charge +1, except in Ga-rich films with no In.", "r²SCAN": 2.23, "LAK": 2.12, "HSE06": 2.32}, {"member": "cell 3, site 80, from a later search, O 117 (Zn4)", "note": "Its form is shallow in r²SCAN, and may ionise in a larger cell. Its form is of a sort that in HSE06 is almost never as stable as charge +1, except in Ga-rich films with no In.", "r²SCAN": 2.07, "LAK": 1.91, "HSE06": 2.18}, {"note": "Its form is shallow in r²SCAN, and may ionise in a larger cell. Its form is of a sort that in HSE06 is almost never as stable as charge +1, except in Ga-rich films with no In."}, {"member": "cell 4, site 102, O 147 (InZn3)", "note": "Its form is shallow in r²SCAN, and may ionise in a larger cell. Its form is of a sort that in HSE06 is almost never as stable as charge +1, except in Ga-rich films with no In.", "r²SCAN": 1.44, "LAK": 1.43, "HSE06": 1.56}, {"member": "cell 4, site 141, O 94 (InZn3)", "note": "Its form is of a sort that in HSE06 is almost never as stable as charge +1, except in Ga-rich films with no In.", "r²SCAN": 2.49, "LAK": 2.38, "HSE06": 2.65}, {"member": "cell 4, site 146, O 142 (InZn3)", "note": "Its form is of a sort that in HSE06 is almost never as stable as charge +1, except in Ga-rich films with no In.", "LAK": 3.06, "HSE06": 3.27}, {"member": "cell 5, site 111, O 112 (InZn3)", "note": "Its form is shallow in r²SCAN, and may ionise in a larger cell. Its form leaves a lasting rearrangement of the film. Its form is of a sort that in HSE06 is almost never as stable as charge +1, except in Ga-rich films with no In.", "r²SCAN": 3.4, "LAK": 3.22, "HSE06": 3.5}, {"note": "Its form is shallow in r²SCAN, and may ionise in a larger cell. Its form lies over another that a wider search found at its site. Its form is of a sort that in HSE06 is almost never as stable as charge +1, except in Ga-rich films with no In.", "r²SCAN": 2.47, "LAK": 2.38, "HSE06": 2.51}, {"note": "Its form is shallow in r²SCAN, and may ionise in a larger cell. Its form lies over another that a wider search found at its site. Its form is of a sort that in HSE06 is almost never as stable as charge +1, except in Ga-rich films with no In.", "r²SCAN": 2.25, "LAK": 2.21, "HSE06": 2.38}, {"note": "Its form is shallow in r²SCAN, and may ionise in a larger cell. Its form lies over another that a wider search found at its site. Its form is of a sort that in HSE06 is almost never as stable as charge +1, except in Ga-rich films with no In.", "r²SCAN": 2.03, "LAK": 1.93, "HSE06": 2.14}, {"member": "cell 6, site 117, O 116 (In2Zn2)", "note": "Its form is shallow in r²SCAN, and may ionise in a larger cell. Its form leaves a lasting rearrangement of the film. Its form is of a sort that in HSE06 is almost never as stable as charge +1, except in Ga-rich films with no In.", "r²SCAN": 3.03, "LAK": 2.89, "HSE06": 3.17}, {"member": "cell 6, site 130, O 91 (In2Zn)", "note": "Its form is shallow in r²SCAN, and may ionise in a larger cell. Its form leaves a lasting rearrangement of the film. Its form lies over another that a wider search found at its site. Its form is of a sort that in HSE06 is almost never as stable as charge +1, except in Ga-rich films with no In.", "r²SCAN": 4.57, "LAK": 4.22, "HSE06": 4.8}, {"member": "cell 6, site 146, O 86 (InZn2)", "note": "Its form is shallow in r²SCAN, and may ionise in a larger cell. Its form lies over another that a wider search found at its site. Its form is of a sort that in HSE06 is almost never as stable as charge +1, except in Ga-rich films with no In.", "r²SCAN": 4.77, "LAK": 4.46, "HSE06": 4.98}, {"member": "cell 6, site 146, from a later search, O 148 (Zn4)", "note": "Its form is shallow in r²SCAN, and may ionise in a larger cell. Its form is of a sort that in HSE06 is almost never as stable as charge +1, except in Ga-rich films with no In.", "LAK": 2.91, "HSE06": 3.14}, {"member": "cell 7, site 103, O 109 (In2Zn2)", "note": "Its form is shallow in r²SCAN, and may ionise in a larger cell. Its form lies over another that a wider search found at its site. Its form is of a sort that in HSE06 is almost never as stable as charge +1, except in Ga-rich films with no In.", "r²SCAN": 4.58, "LAK": 4.42, "HSE06": 4.73}, {"note": "Its form is shallow in r²SCAN, and may ionise in a larger cell. Its form is of a sort that in HSE06 is almost never as stable as charge +1, except in Ga-rich films with no In."}, {"note": "Its form is shallow in r²SCAN, and may ionise in a larger cell. Its form is of a sort that in HSE06 is almost never as stable as charge +1, except in Ga-rich films with no In.", "r²SCAN": 3.54, "LAK": 3.29, "HSE06": 3.77}]}, {"quantity": "the size of ¹⁷O's C_Q at the most changed O within 4 Å at charge +1, in MHz", "methods_and_checks": ["Plane-wave PAW DFT in VASP 6.6.1, with the potentials In_d, Ga_d_GW, Zn, O and H, at 450 eV, in a periodic amorphous cell of about 72 metal atoms, made self-consistent at the one k-point (¼, ¼, ¼). Each run begins with a rough one in PBEsol, which in a charged cell gives a BRMIX warning, as it starts from neutral atoms. Every run is a single point at a structure that r²SCAN relaxed in our DFT code, in a cell that a learned potential had quenched. A defect's structure is a minimum from a search about one site. It needn't be the lowest there, nor its charge the stable one. The cell has one defect for about 100 O, and a uniform background cancels any charge. Its O are matched to the perfect film's by the least movement, which also names any vacant site, and a distance from the defect is from the nearest of that site and its H. r²SCAN and LAK are meta-GGAs, and HSE06 is a screened hybrid. A quadrupole coupling, as NMR sees it, is C_Q = eQV_zz/h, where V_zz is the largest principal value in size of the electric field gradient at the nucleus, with the atoms at rest and no spin. η is that tensor's asymmetry, from 0 to 1, and near 1 the sign of C_Q means little. Q is 2.85783 for ²H, −25.58 for ¹⁷O, 772 for ¹¹⁵In, 107 for ⁷¹Ga and 122 for ⁶⁷Zn, in mb (Pyykkö, Mol. Phys. 116, 1328, 2018), the last good to 8%. The cores are frozen, so their polarisation is left out. The atoms described are any H, any hydroxyl's O, the nearest metal to any H on metal and, where electrons are trapped, the nearby metal or pair of metals whose spheres gain most s electrons in r²SCAN. Beside an H, those must also match the metals that hold the electrons in our DFT code. If that leaves no O or no metal, the most changed one is added, which is that within 4 Å whose 1s level the defect moves most, up or down. In, Ga and Zn count as bonded to O within 2.65, 2.35 and 2.5 Å, and to H within 2.45, 2.2 and 2.25, and H to O within 1.3. Against PySCF's r²SCAN with all electrons in 11 small molecules, the gradients at In, Ga and Zn were on average 10 to 12% too small with the usual potentials, and 2 to 4% with semicore ones, which free the next s and p shells. With either they were about 4% too small at O, and 3% too large at H. In four cells of amorphous InGaZnO₄, semicore potentials raised In's by 10%, Ga's by 9% and Zn's by 4%. No value here is corrected for that. In five defects' cells with the usual potentials, a cutoff of 600 eV or four k-points moved an element's in r²SCAN by under 1% on average. No larger cell was tried, and no second code has repeated a film. Against seven measured couplings of Zn, Ga and O in crystalline oxides and hydroxides, r²SCAN's median miss was 20%, which misses our bar of 15%, LAK's 20% and HSE06's 18%. r²SCAN's were 20 to 26% too small at three Ga, 43% at the one Zn, and up to 17% too large at three O. With semicore potentials, which we tried afterwards, its median miss was 18%. We found none at In or H, or in a film."], "members": [{"member": "cell 1, site 143, O 141 (In2Zn)", "r²SCAN": 5.63, "LAK": 5.23, "HSE06": 5.9}, {"member": "cell 1, site 154, O 114 (InZn3)", "r²SCAN": 2.12, "LAK": 1.99, "HSE06": 2.24}, {"member": "cell 1, site 98, O 90 (In2Zn2)", "r²SCAN": 4.09, "LAK": 3.97, "HSE06": 4.24}, {"member": "cell 2, site 115, O 75 (In2Zn)", "r²SCAN": 5.2, "LAK": 4.79, "HSE06": 5.46}, {"member": "cell 2, site 94, O 98 (InZn2)", "note": "Its form leaves a lasting rearrangement of the film.", "r²SCAN": 5.4, "LAK": 5.03, "HSE06": 5.62}, {"member": "cell 2, site 96, O 134 (In2Zn2)", "r²SCAN": 2.01, "LAK": 1.82, "HSE06": 2.13}, {"member": "cell 3, site 136, O 95 (In2Zn2)", "note": "Its form leaves a lasting rearrangement of the film.", "r²SCAN": 1.91, "LAK": 1.88, "HSE06": 1.91}, {"member": "cell 3, site 80, O 114 (Zn4)", "r²SCAN": 2.77, "LAK": 2.65, "HSE06": 2.8}, {"member": "cell 3, site 97, O 118 (InZn3)", "r²SCAN": 2.35, "LAK": 2.33, "HSE06": 2.41}, {"member": "cell 4, site 102, O 100 (In2Zn2)", "r²SCAN": 1.27, "LAK": 1.18, "HSE06": 1.34}, {"member": "cell 4, site 141, O 94 (InZn3)", "note": "Its form leaves a lasting rearrangement of the film.", "r²SCAN": 2.35, "LAK": 2.21, "HSE06": 2.54}, {"member": "cell 4, site 146, O 138 (In2Zn)", "r²SCAN": 5.44, "LAK": 5.11, "HSE06": 5.77}, {"member": "cell 5, site 111, O 135 (In2Zn2)", "note": "Its form leaves a lasting rearrangement of the film.", "r²SCAN": 1.2, "LAK": 1.19, "HSE06": 1.2}, {"r²SCAN": 1.57, "LAK": 1.44, "HSE06": 1.61}, {"r²SCAN": 2.09, "HSE06": 2.2}, {"member": "cell 6, site 117, O 73 (In4)", "r²SCAN": 1.73, "LAK": 1.53, "HSE06": 1.91}, {"member": "cell 6, site 130, O 79 (In2Zn)", "r²SCAN": 3.37, "LAK": 3.14, "HSE06": 3.61}, {"member": "cell 6, site 146, O 92 (InZn3)", "r²SCAN": 3.54, "LAK": 3.31, "HSE06": 3.79}, {"member": "cell 7, site 103, O 142 (In3Zn)", "r²SCAN": 3.86, "LAK": 3.63, "HSE06": 4.14}, {"r²SCAN": 3.66, "LAK": 3.43, "HSE06": 3.82}, {"LAK": 3.0}]}, {"quantity": "the size of ⁶⁷Zn's C_Q at the nearest metal to an H on metal at charge −1 (with two electrons trapped on metals), in MHz", "methods_and_checks": ["Plane-wave PAW DFT in VASP 6.6.1, with the potentials In_d, Ga_d_GW, Zn, O and H, at 450 eV, in a periodic amorphous cell of about 72 metal atoms, made self-consistent at the one k-point (¼, ¼, ¼). Each run begins with a rough one in PBEsol, which in a charged cell gives a BRMIX warning, as it starts from neutral atoms. Every run is a single point at a structure that r²SCAN relaxed in our DFT code, in a cell that a learned potential had quenched. A defect's structure is a minimum from a search about one site. It needn't be the lowest there, nor its charge the stable one. The cell has one defect for about 100 O, and a uniform background cancels any charge. Its O are matched to the perfect film's by the least movement, which also names any vacant site, and a distance from the defect is from the nearest of that site and its H. r²SCAN and LAK are meta-GGAs, and HSE06 is a screened hybrid. A quadrupole coupling, as NMR sees it, is C_Q = eQV_zz/h, where V_zz is the largest principal value in size of the electric field gradient at the nucleus, with the atoms at rest and no spin. η is that tensor's asymmetry, from 0 to 1, and near 1 the sign of C_Q means little. Q is 2.85783 for ²H, −25.58 for ¹⁷O, 772 for ¹¹⁵In, 107 for ⁷¹Ga and 122 for ⁶⁷Zn, in mb (Pyykkö, Mol. Phys. 116, 1328, 2018), the last good to 8%. The cores are frozen, so their polarisation is left out. The atoms described are any H, any hydroxyl's O, the nearest metal to any H on metal and, where electrons are trapped, the nearby metal or pair of metals whose spheres gain most s electrons in r²SCAN. Beside an H, those must also match the metals that hold the electrons in our DFT code. If that leaves no O or no metal, the most changed one is added, which is that within 4 Å whose 1s level the defect moves most, up or down. In, Ga and Zn count as bonded to O within 2.65, 2.35 and 2.5 Å, and to H within 2.45, 2.2 and 2.25, and H to O within 1.3. Against PySCF's r²SCAN with all electrons in 11 small molecules, the gradients at In, Ga and Zn were on average 10 to 12% too small with the usual potentials, and 2 to 4% with semicore ones, which free the next s and p shells. With either they were about 4% too small at O, and 3% too large at H. In four cells of amorphous InGaZnO₄, semicore potentials raised In's by 10%, Ga's by 9% and Zn's by 4%. No value here is corrected for that. In five defects' cells with the usual potentials, a cutoff of 600 eV or four k-points moved an element's in r²SCAN by under 1% on average. No larger cell was tried, and no second code has repeated a film. Against seven measured couplings of Zn, Ga and O in crystalline oxides and hydroxides, r²SCAN's median miss was 20%, which misses our bar of 15%, LAK's 20% and HSE06's 18%. r²SCAN's were 20 to 26% too small at three Ga, 43% at the one Zn, and up to 17% too large at three O. With semicore potentials, which we tried afterwards, its median miss was 18%. We found none at In or H, or in a film."], "members": [{"member": "cell 1, site 143, Zn 29 (3 O and 1 H)", "note": "Its form is shallow in r²SCAN, and may ionise in a larger cell. Its form is of a sort that in HSE06 is almost never as stable as charge +1, except in Ga-rich films with no In.", "r²SCAN": 17.4, "LAK": 17.7}, {"member": "cell 1, site 154, Zn 66 (3 O and 1 H)", "note": "Its form is shallow in r²SCAN, and may ionise in a larger cell. Its form lies over another that a wider search found at its site. Its form is of a sort that in HSE06 is almost never as stable as charge +1, except in Ga-rich films with no In.", "r²SCAN": 16.2, "LAK": 16.3, "HSE06": 16.7}, {"member": "cell 2, site 115, Zn 32 (3 O and 1 H)", "note": "Its form is shallow in r²SCAN, and may ionise in a larger cell. Its form is of a sort that in HSE06 is almost never as stable as charge +1, except in Ga-rich films with no In.", "r²SCAN": 24.1, "LAK": 24.5, "HSE06": 24.6}, {"member": "cell 2, site 94, Zn 34 (3 O and 1 H)", "note": "Its form is shallow in r²SCAN, and may ionise in a larger cell. Its form is of a sort that in HSE06 is almost never as stable as charge +1, except in Ga-rich films with no In.", "r²SCAN": 21.9, "LAK": 22.5, "HSE06": 22.8}, {"member": "cell 2, site 96, Zn 41 (3 O and 1 H)", "note": "Its form is shallow in r²SCAN, and may ionise in a larger cell. Its form is of a sort that in HSE06 is almost never as stable as charge +1, except in Ga-rich films with no In.", "r²SCAN": 11.1, "LAK": 11.1, "HSE06": 11.4}, {"member": "cell 3, site 136, Zn 36 (3 O and 1 H)", "note": "Its form is shallow in r²SCAN, and may ionise in a larger cell. Its form is of a sort that in HSE06 is almost never as stable as charge +1, except in Ga-rich films with no In.", "r²SCAN": 23.2, "LAK": 23.7, "HSE06": 23.8}, {"member": "cell 3, site 80, Zn 71 (4 O and 1 H)", "note": "Its form is shallow in r²SCAN, and may ionise in a larger cell. Its form leaves a lasting rearrangement of the film. Its form lies over another that a wider search found at its site. Its form is of a sort that in HSE06 is almost never as stable as charge +1, except in Ga-rich films with no In.", "r²SCAN": 16.4, "LAK": 17.0, "HSE06": 17.0}, {"member": "cell 3, site 80, from a later search, Zn 70 (4 O and 1 H)", "note": "Its form is shallow in r²SCAN, and may ionise in a larger cell. Its form is of a sort that in HSE06 is almost never as stable as charge +1, except in Ga-rich films with no In.", "r²SCAN": 12.2, "LAK": 12.9, "HSE06": 12.9}, {"member": "cell 3, site 97, Zn 59 (3 O and 1 H)", "note": "Its form is shallow in r²SCAN, and may ionise in a larger cell. Its form is of a sort that in HSE06 is almost never as stable as charge +1, except in Ga-rich films with no In."}, {"member": "cell 4, site 102, Zn 26 (3 O and 1 H)", "note": "Its form is shallow in r²SCAN, and may ionise in a larger cell. Its form is of a sort that in HSE06 is almost never as stable as charge +1, except in Ga-rich films with no In.", "r²SCAN": 15.2, "LAK": 15.6, "HSE06": 15.5}, {"member": "cell 4, site 141, Zn 59 (4 O and 1 H)", "note": "Its form is of a sort that in HSE06 is almost never as stable as charge +1, except in Ga-rich films with no In.", "r²SCAN": 11.5, "LAK": 11.7, "HSE06": 12.0}, {"member": "cell 4, site 146, Zn 51 (4 O and 1 H)", "note": "Its form is of a sort that in HSE06 is almost never as stable as charge +1, except in Ga-rich films with no In.", "r²SCAN": 8.7, "LAK": 8.9, "HSE06": 8.9}, {"member": "cell 5, site 111, Zn 40 (3 O and 1 H)", "note": "Its form is shallow in r²SCAN, and may ionise in a larger cell. Its form leaves a lasting rearrangement of the film. Its form is of a sort that in HSE06 is almost never as stable as charge +1, except in Ga-rich films with no In.", "r²SCAN": 16.7, "LAK": 17.1, "HSE06": 17.6}, {"note": "Its form is shallow in r²SCAN, and may ionise in a larger cell. Its form lies over another that a wider search found at its site. Its form is of a sort that in HSE06 is almost never as stable as charge +1, except in Ga-rich films with no In.", "r²SCAN": 10.6, "LAK": 10.4, "HSE06": 10.5}, {"note": "Its form is shallow in r²SCAN, and may ionise in a larger cell. Its form lies over another that a wider search found at its site. Its form is of a sort that in HSE06 is almost never as stable as charge +1, except in Ga-rich films with no In.", "r²SCAN": 21.5, "LAK": 22.1, "HSE06": 22.0}, {"member": "cell 5, site 74, Zn 45 (3 O and 1 H)", "note": "Its form is shallow in r²SCAN, and may ionise in a larger cell. Its form lies over another that a wider search found at its site. Its form is of a sort that in HSE06 is almost never as stable as charge +1, except in Ga-rich films with no In.", "r²SCAN": 19.4, "LAK": 19.0, "HSE06": 19.2}, {"member": "cell 6, site 117, Zn 53 (3 O and 1 H)", "note": "Its form is shallow in r²SCAN, and may ionise in a larger cell. Its form leaves a lasting rearrangement of the film. Its form is of a sort that in HSE06 is almost never as stable as charge +1, except in Ga-rich films with no In.", "r²SCAN": 12.2, "LAK": 12.4, "HSE06": 12.5}, {"member": "cell 6, site 130, Zn 49 (3 O and 1 H)", "note": "Its form is shallow in r²SCAN, and may ionise in a larger cell. Its form leaves a lasting rearrangement of the film. Its form lies over another that a wider search found at its site. Its form is of a sort that in HSE06 is almost never as stable as charge +1, except in Ga-rich films with no In.", "LAK": 19.0, "HSE06": 19.2}, {"member": "cell 6, site 146, Zn 31 (4 O and 1 H)", "note": "Its form is shallow in r²SCAN, and may ionise in a larger cell. Its form lies over another that a wider search found at its site. Its form is of a sort that in HSE06 is almost never as stable as charge +1, except in Ga-rich films with no In.", "r²SCAN": 17.7, "LAK": 17.9}, {"member": "cell 6, site 146, from a later search, Zn 31 (4 O and 1 H)", "note": "Its form is shallow in r²SCAN, and may ionise in a larger cell. Its form is of a sort that in HSE06 is almost never as stable as charge +1, except in Ga-rich films with no In.", "r²SCAN": 15.2, "LAK": 15.9, "HSE06": 15.7}, {"member": "cell 7, site 103, Zn 50 (3 O and 1 H)", "note": "Its form is shallow in r²SCAN, and may ionise in a larger cell. Its form lies over another that a wider search found at its site. Its form is of a sort that in HSE06 is almost never as stable as charge +1, except in Ga-rich films with no In.", "r²SCAN": 14.3, "LAK": 14.5, "HSE06": 14.5}, {"note": "Its form is shallow in r²SCAN, and may ionise in a larger cell. Its form is of a sort that in HSE06 is almost never as stable as charge +1, except in Ga-rich films with no In."}, {"note": "Its form is shallow in r²SCAN, and may ionise in a larger cell. Its form is of a sort that in HSE06 is almost never as stable as charge +1, except in Ga-rich films with no In.", "r²SCAN": 17.7, "HSE06": 18.0}]}, {"quantity": "the size of ⁶⁷Zn's C_Q at the nearest metal to an H on metal at charge +1, in MHz", "methods_and_checks": ["Plane-wave PAW DFT in VASP 6.6.1, with the potentials In_d, Ga_d_GW, Zn, O and H, at 450 eV, in a periodic amorphous cell of about 72 metal atoms, made self-consistent at the one k-point (¼, ¼, ¼). Each run begins with a rough one in PBEsol, which in a charged cell gives a BRMIX warning, as it starts from neutral atoms. Every run is a single point at a structure that r²SCAN relaxed in our DFT code, in a cell that a learned potential had quenched. A defect's structure is a minimum from a search about one site. It needn't be the lowest there, nor its charge the stable one. The cell has one defect for about 100 O, and a uniform background cancels any charge. Its O are matched to the perfect film's by the least movement, which also names any vacant site, and a distance from the defect is from the nearest of that site and its H. r²SCAN and LAK are meta-GGAs, and HSE06 is a screened hybrid. A quadrupole coupling, as NMR sees it, is C_Q = eQV_zz/h, where V_zz is the largest principal value in size of the electric field gradient at the nucleus, with the atoms at rest and no spin. η is that tensor's asymmetry, from 0 to 1, and near 1 the sign of C_Q means little. Q is 2.85783 for ²H, −25.58 for ¹⁷O, 772 for ¹¹⁵In, 107 for ⁷¹Ga and 122 for ⁶⁷Zn, in mb (Pyykkö, Mol. Phys. 116, 1328, 2018), the last good to 8%. The cores are frozen, so their polarisation is left out. The atoms described are any H, any hydroxyl's O, the nearest metal to any H on metal and, where electrons are trapped, the nearby metal or pair of metals whose spheres gain most s electrons in r²SCAN. Beside an H, those must also match the metals that hold the electrons in our DFT code. If that leaves no O or no metal, the most changed one is added, which is that within 4 Å whose 1s level the defect moves most, up or down. In, Ga and Zn count as bonded to O within 2.65, 2.35 and 2.5 Å, and to H within 2.45, 2.2 and 2.25, and H to O within 1.3. Against PySCF's r²SCAN with all electrons in 11 small molecules, the gradients at In, Ga and Zn were on average 10 to 12% too small with the usual potentials, and 2 to 4% with semicore ones, which free the next s and p shells. With either they were about 4% too small at O, and 3% too large at H. In four cells of amorphous InGaZnO₄, semicore potentials raised In's by 10%, Ga's by 9% and Zn's by 4%. No value here is corrected for that. In five defects' cells with the usual potentials, a cutoff of 600 eV or four k-points moved an element's in r²SCAN by under 1% on average. No larger cell was tried, and no second code has repeated a film. Against seven measured couplings of Zn, Ga and O in crystalline oxides and hydroxides, r²SCAN's median miss was 20%, which misses our bar of 15%, LAK's 20% and HSE06's 18%. r²SCAN's were 20 to 26% too small at three Ga, 43% at the one Zn, and up to 17% too large at three O. With semicore potentials, which we tried afterwards, its median miss was 18%. We found none at In or H, or in a film."], "members": [{"member": "cell 1, site 143, Zn 29 (3 O and 1 H)", "r²SCAN": 25.8, "LAK": 26.3, "HSE06": 26.2}, {"member": "cell 1, site 154, Zn 66 (3 O and 1 H)", "r²SCAN": 27.6, "LAK": 27.8, "HSE06": 27.9}, {"member": "cell 2, site 115, Zn 32 (3 O and 1 H)", "r²SCAN": 19.0, "LAK": 19.2, "HSE06": 19.4}, {"member": "cell 2, site 94, Zn 34 (3 O and 1 H)", "note": "Its form leaves a lasting rearrangement of the film.", "r²SCAN": 18.9, "LAK": 19.4, "HSE06": 19.8}, {"member": "cell 2, site 96, Zn 41 (3 O and 1 H)", "r²SCAN": 17.8, "LAK": 17.7, "HSE06": 18.0}, {"member": "cell 3, site 136, Zn 36 (3 O and 1 H)", "note": "Its form leaves a lasting rearrangement of the film.", "r²SCAN": 15.1, "LAK": 15.3, "HSE06": 15.7}, {"member": "cell 3, site 80, Zn 71 (3 O and 1 H)", "r²SCAN": 13.1, "LAK": 13.5, "HSE06": 13.9}, {"member": "cell 4, site 102, Zn 40 (4 O and 1 H)", "r²SCAN": 29.0, "LAK": 29.6, "HSE06": 29.6}, {"member": "cell 4, site 141, Zn 25 (4 O and 1 H)", "note": "Its form leaves a lasting rearrangement of the film.", "r²SCAN": 22.3, "LAK": 23.1, "HSE06": 23.7}, {"member": "cell 4, site 146, Zn 66 (3 O and 1 H)", "r²SCAN": 10.1, "LAK": 10.1, "HSE06": 10.1}, {"member": "cell 5, site 111, Zn 40 (3 O and 1 H)", "note": "Its form leaves a lasting rearrangement of the film.", "r²SCAN": 21.5, "LAK": 22.0, "HSE06": 22.3}, {"r²SCAN": 15.4, "LAK": 15.3, "HSE06": 15.5}, {"member": "cell 5, site 74, Zn 45 (3 O and 1 H)", "r²SCAN": 22.3, "LAK": 22.6, "HSE06": 23.3}, {"member": "cell 6, site 117, Zn 53 (3 O and 1 H)", "LAK": 13.5, "HSE06": 13.7}, {"member": "cell 6, site 130, Zn 63 (3 O and 1 H)", "r²SCAN": 26.7, "LAK": 27.2, "HSE06": 27.3}, {"member": "cell 6, site 146, Zn 60 (3 O and 1 H)", "r²SCAN": 15.1, "LAK": 15.4, "HSE06": 15.6}, {"r²SCAN": 14.8, "LAK": 15.3, "HSE06": 15.3}]}, {"quantity": "the size of ¹¹⁵In's C_Q at the nearest metal to an H on metal at charge +1, in MHz", "methods_and_checks": ["Plane-wave PAW DFT in VASP 6.6.1, with the potentials In_d, Ga_d_GW, Zn, O and H, at 450 eV, in a periodic amorphous cell of about 72 metal atoms, made self-consistent at the one k-point (¼, ¼, ¼). Each run begins with a rough one in PBEsol, which in a charged cell gives a BRMIX warning, as it starts from neutral atoms. Every run is a single point at a structure that r²SCAN relaxed in our DFT code, in a cell that a learned potential had quenched. A defect's structure is a minimum from a search about one site. It needn't be the lowest there, nor its charge the stable one. The cell has one defect for about 100 O, and a uniform background cancels any charge. Its O are matched to the perfect film's by the least movement, which also names any vacant site, and a distance from the defect is from the nearest of that site and its H. r²SCAN and LAK are meta-GGAs, and HSE06 is a screened hybrid. A quadrupole coupling, as NMR sees it, is C_Q = eQV_zz/h, where V_zz is the largest principal value in size of the electric field gradient at the nucleus, with the atoms at rest and no spin. η is that tensor's asymmetry, from 0 to 1, and near 1 the sign of C_Q means little. Q is 2.85783 for ²H, −25.58 for ¹⁷O, 772 for ¹¹⁵In, 107 for ⁷¹Ga and 122 for ⁶⁷Zn, in mb (Pyykkö, Mol. Phys. 116, 1328, 2018), the last good to 8%. The cores are frozen, so their polarisation is left out. The atoms described are any H, any hydroxyl's O, the nearest metal to any H on metal and, where electrons are trapped, the nearby metal or pair of metals whose spheres gain most s electrons in r²SCAN. Beside an H, those must also match the metals that hold the electrons in our DFT code. If that leaves no O or no metal, the most changed one is added, which is that within 4 Å whose 1s level the defect moves most, up or down. In, Ga and Zn count as bonded to O within 2.65, 2.35 and 2.5 Å, and to H within 2.45, 2.2 and 2.25, and H to O within 1.3. Against PySCF's r²SCAN with all electrons in 11 small molecules, the gradients at In, Ga and Zn were on average 10 to 12% too small with the usual potentials, and 2 to 4% with semicore ones, which free the next s and p shells. With either they were about 4% too small at O, and 3% too large at H. In four cells of amorphous InGaZnO₄, semicore potentials raised In's by 10%, Ga's by 9% and Zn's by 4%. No value here is corrected for that. In five defects' cells with the usual potentials, a cutoff of 600 eV or four k-points moved an element's in r²SCAN by under 1% on average. No larger cell was tried, and no second code has repeated a film. Against seven measured couplings of Zn, Ga and O in crystalline oxides and hydroxides, r²SCAN's median miss was 20%, which misses our bar of 15%, LAK's 20% and HSE06's 18%. r²SCAN's were 20 to 26% too small at three Ga, 43% at the one Zn, and up to 17% too large at three O. With semicore potentials, which we tried afterwards, its median miss was 18%. We found none at In or H, or in a film."], "members": [{"member": "cell 1, site 98, In 0 (4 O and 1 H)", "r²SCAN": 212.0, "LAK": 208.0, "HSE06": 221.0}, {"member": "cell 3, site 97, In 12 (5 O and 1 H)", "r²SCAN": 69.0, "LAK": 69.0, "HSE06": 70.0}, {"member": "cell 7, site 103, In 17 (5 O and 1 H)", "r²SCAN": 201.0, "LAK": 200.0, "HSE06": 210.0}], "agreement": {"margin": 2.0, "all methods": {"on_each_member's_sign": {"agree": 3, "disagree": 0}, "on_each_pair's_order": {"agree": 3, "disagree": 0}}, "LAK against r²SCAN": {"on_each_member's_sign": {"agree": 3, "disagree": 0}, "on_each_pair's_order": {"agree": 3, "disagree": 0}, "mean_difference": -1.67, "mean_absolute_difference_as_percent_of_the_mean_size": 1.0, "mean_absolute_difference_in_changes_between_members_as_percent_of_their_mean_size": 2.8}, "HSE06 against r²SCAN": {"on_each_member's_sign": {"agree": 3, "disagree": 0}, "on_each_pair's_order": {"agree": 3, "disagree": 0}, "mean_difference": 6.33, "mean_absolute_difference_as_percent_of_the_mean_size": 3.9, "mean_absolute_difference_in_changes_between_members_as_percent_of_their_mean_size": 5.6}}}, {"quantity": "the size of ⁶⁷Zn's C_Q at a metal with a share of the trapped electrons at charge −1 (with two electrons trapped on metals), in MHz", "methods_and_checks": ["Plane-wave PAW DFT in VASP 6.6.1, with the potentials In_d, Ga_d_GW, Zn, O and H, at 450 eV, in a periodic amorphous cell of about 72 metal atoms, made self-consistent at the one k-point (¼, ¼, ¼). Each run begins with a rough one in PBEsol, which in a charged cell gives a BRMIX warning, as it starts from neutral atoms. Every run is a single point at a structure that r²SCAN relaxed in our DFT code, in a cell that a learned potential had quenched. A defect's structure is a minimum from a search about one site. It needn't be the lowest there, nor its charge the stable one. The cell has one defect for about 100 O, and a uniform background cancels any charge. Its O are matched to the perfect film's by the least movement, which also names any vacant site, and a distance from the defect is from the nearest of that site and its H. r²SCAN and LAK are meta-GGAs, and HSE06 is a screened hybrid. A quadrupole coupling, as NMR sees it, is C_Q = eQV_zz/h, where V_zz is the largest principal value in size of the electric field gradient at the nucleus, with the atoms at rest and no spin. η is that tensor's asymmetry, from 0 to 1, and near 1 the sign of C_Q means little. Q is 2.85783 for ²H, −25.58 for ¹⁷O, 772 for ¹¹⁵In, 107 for ⁷¹Ga and 122 for ⁶⁷Zn, in mb (Pyykkö, Mol. Phys. 116, 1328, 2018), the last good to 8%. The cores are frozen, so their polarisation is left out. The atoms described are any H, any hydroxyl's O, the nearest metal to any H on metal and, where electrons are trapped, the nearby metal or pair of metals whose spheres gain most s electrons in r²SCAN. Beside an H, those must also match the metals that hold the electrons in our DFT code. If that leaves no O or no metal, the most changed one is added, which is that within 4 Å whose 1s level the defect moves most, up or down. In, Ga and Zn count as bonded to O within 2.65, 2.35 and 2.5 Å, and to H within 2.45, 2.2 and 2.25, and H to O within 1.3. Against PySCF's r²SCAN with all electrons in 11 small molecules, the gradients at In, Ga and Zn were on average 10 to 12% too small with the usual potentials, and 2 to 4% with semicore ones, which free the next s and p shells. With either they were about 4% too small at O, and 3% too large at H. In four cells of amorphous InGaZnO₄, semicore potentials raised In's by 10%, Ga's by 9% and Zn's by 4%. No value here is corrected for that. In five defects' cells with the usual potentials, a cutoff of 600 eV or four k-points moved an element's in r²SCAN by under 1% on average. No larger cell was tried, and no second code has repeated a film. Against seven measured couplings of Zn, Ga and O in crystalline oxides and hydroxides, r²SCAN's median miss was 20%, which misses our bar of 15%, LAK's 20% and HSE06's 18%. r²SCAN's were 20 to 26% too small at three Ga, 43% at the one Zn, and up to 17% too large at three O. With semicore potentials, which we tried afterwards, its median miss was 18%. We found none at In or H, or in a film."], "members": [{"member": "cell 3, site 136, Zn 29 (3 O)", "note": "Its form is shallow in r²SCAN, and may ionise in a larger cell. Its form is of a sort that in HSE06 is almost never as stable as charge +1, except in Ga-rich films with no In.", "r²SCAN": 7.4, "LAK": 7.0, "HSE06": 7.0}, {"member": "cell 3, site 80, from a later search, Zn 32 (3 O)", "note": "Its form is shallow in r²SCAN, and may ionise in a larger cell. Its form is of a sort that in HSE06 is almost never as stable as charge +1, except in Ga-rich films with no In.", "r²SCAN": 15.0, "LAK": 15.7, "HSE06": 16.1}, {"member": "cell 4, site 102, Zn 40 (2 O)", "note": "Its form is shallow in r²SCAN, and may ionise in a larger cell. Its form is of a sort that in HSE06 is almost never as stable as charge +1, except in Ga-rich films with no In.", "r²SCAN": 41.3, "LAK": 42.6, "HSE06": 42.8}, {"member": "cell 4, site 102, Zn 53 (3 O)", "note": "Its form is shallow in r²SCAN, and may ionise in a larger cell. Its form is of a sort that in HSE06 is almost never as stable as charge +1, except in Ga-rich films with no In.", "r²SCAN": 15.4, "LAK": 15.4, "HSE06": 15.5}, {"member": "cell 4, site 141, Zn 25 (3 O)", "note": "Its form is of a sort that in HSE06 is almost never as stable as charge +1, except in Ga-rich films with no In.", "r²SCAN": 24.2, "LAK": 24.9, "HSE06": 25.5}, {"member": "cell 4, site 141, Zn 45 (3 O)", "note": "Its form is of a sort that in HSE06 is almost never as stable as charge +1, except in Ga-rich films with no In.", "r²SCAN": 31.1, "LAK": 31.7, "HSE06": 31.8}, {"member": "cell 5, site 111, Zn 61 (3 O)", "note": "Its form is shallow in r²SCAN, and may ionise in a larger cell. Its form leaves a lasting rearrangement of the film. Its form is of a sort that in HSE06 is almost never as stable as charge +1, except in Ga-rich films with no In.", "r²SCAN": 12.4, "LAK": 13.3, "HSE06": 13.3}, {"note": "Its form is shallow in r²SCAN, and may ionise in a larger cell. Its form lies over another that a wider search found at its site. Its form is of a sort that in HSE06 is almost never as stable as charge +1, except in Ga-rich films with no In.", "r²SCAN": 22.5, "LAK": 22.7, "HSE06": 22.9}, {"note": "Its form is shallow in r²SCAN, and may ionise in a larger cell. Its form lies over another that a wider search found at its site. Its form is of a sort that in HSE06 is almost never as stable as charge +1, except in Ga-rich films with no In.", "r²SCAN": 45.8, "LAK": 47.0, "HSE06": 47.4}, {"note": "Its form is shallow in r²SCAN, and may ionise in a larger cell. Its form lies over another that a wider search found at its site. Its form is of a sort that in HSE06 is almost never as stable as charge +1, except in Ga-rich films with no In.", "r²SCAN": 36.7, "LAK": 38.0, "HSE06": 38.0}, {"note": "Its form is shallow in r²SCAN, and may ionise in a larger cell. Its form lies over another that a wider search found at its site. Its form is of a sort that in HSE06 is almost never as stable as charge +1, except in Ga-rich films with no In.", "r²SCAN": 9.3, "LAK": 10.6, "HSE06": 10.8}, {"member": "cell 6, site 130, Zn 36 (3 O)", "note": "Its form is shallow in r²SCAN, and may ionise in a larger cell. Its form leaves a lasting rearrangement of the film. Its form lies over another that a wider search found at its site. Its form is of a sort that in HSE06 is almost never as stable as charge +1, except in Ga-rich films with no In.", "r²SCAN": 24.4, "LAK": 25.5, "HSE06": 26.3}, {"member": "cell 6, site 146, Zn 67 (3 O)", "note": "Its form is shallow in r²SCAN, and may ionise in a larger cell. Its form lies over another that a wider search found at its site. Its form is of a sort that in HSE06 is almost never as stable as charge +1, except in Ga-rich films with no In.", "r²SCAN": 13.7, "LAK": 14.6, "HSE06": 14.7}, {"member": "cell 6, site 146, from a later search, Zn 60 (3 O)", "note": "Its form is shallow in r²SCAN, and may ionise in a larger cell. Its form is of a sort that in HSE06 is almost never as stable as charge +1, except in Ga-rich films with no In.", "r²SCAN": 13.6, "LAK": 14.4, "HSE06": 14.4}, {"member": "cell 7, site 103, Zn 39 (3 O)", "note": "Its form is shallow in r²SCAN, and may ionise in a larger cell. Its form lies over another that a wider search found at its site. Its form is of a sort that in HSE06 is almost never as stable as charge +1, except in Ga-rich films with no In.", "r²SCAN": 10.8, "LAK": 11.6, "HSE06": 11.9}, {"member": "cell 7, site 103, Zn 43 (3 O)", "note": "Its form is shallow in r²SCAN, and may ionise in a larger cell. Its form lies over another that a wider search found at its site. Its form is of a sort that in HSE06 is almost never as stable as charge +1, except in Ga-rich films with no In.", "r²SCAN": 16.2, "LAK": 17.0, "HSE06": 17.1}, {"note": "Its form is shallow in r²SCAN, and may ionise in a larger cell. Its form is of a sort that in HSE06 is almost never as stable as charge +1, except in Ga-rich films with no In."}, {"note": "Its form is shallow in r²SCAN, and may ionise in a larger cell. Its form is of a sort that in HSE06 is almost never as stable as charge +1, except in Ga-rich films with no In.", "r²SCAN": 15.2, "LAK": 15.9, "HSE06": 16.0}, {"note": "Its form is shallow in r²SCAN, and may ionise in a larger cell. Its form is of a sort that in HSE06 is almost never as stable as charge +1, except in Ga-rich films with no In.", "r²SCAN": 44.9, "LAK": 46.0, "HSE06": 45.9}]}]}